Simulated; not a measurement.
{"formula": "FrRa2Co2F9", "space_group": "R3m", "property": "orbital make-up of the electronic states", "method": {"name": "r²SCAN+U (U = 2.3 eV on Co), with Löwdin's projections of the states", "program": "our DFT code", "known_error": "In our tests on eleven compounds of Cr to Ni, VASP's U, which acts on other orbitals than our DFT code's, gave the d states 1 to 9 points more of the valence edge, in one made the lowest empty state another band's, and moved the d states' centre up by up to 0.4 eV and the anion's p down by up to 0.6 in the five where those were compared, while another choice of orbitals often changes a share by 10 to 60% of itself."}, "notes": ["Our DFT code projects the states on free atoms' orbitals, made orthogonal by Löwdin's method, and our own script averages over energy, so counts and shares are approximate.", "A shell's centre is the mean energy of the middle 80% of its filled states, over all its element's atoms, and its marks are the means around their 10% and 90% points. Its count includes its share of the bonds, so a formally empty shell has one too.", "What a shell has below the lowest energy that is counted, as in the 2s bands of N, O and F, is left out, so its count can be short.", "Energies are from the valence-band top, and states are counted down to −12 eV. A shell may have gaps between its marks, so its centre is a mean and needn't be a level. Weight in a distant band can pull a mark far out, and the centre too.", "The U lowers the filled states of the shell that it acts on and raises the empty ones, so these figures depend on its size.", "The shares of the highest filled and the lowest empty state are means over any states that are degenerate with them. Those within 0.3 eV can differ, since a flatter band nearby can outweigh that state.", "The rest of the states lies in shells that aren't named, such as most elements' outer s, or in no orbital, as between the atoms. Most metals' empty p shells aren't projected on, so their neighbours' counts and shares take in part of that weight.", "The empty d shell of Ra is projected on for the shares, and not for the counts.", "The d shell of Ra is wide enough to take in part of the neighbours' states, so its weight in the filled states can be too high.", "The values leave out spin–orbit coupling.", "The remaining notes are on the crystal's structure and ground state.", "Nearly all the compounds of Fr and Ra from which the hull is built are copies of like elements' compounds, so a missing competing phase is likelier than usual.", "In our tests on five chlorides and bromides, the gap in r²SCAN with a U was up to 1.5 eV too narrow. We have tested no fluoride, whose gap may be several eV too narrow.", "r²SCAN+U can choose the wrong magnetic order, or give one to a crystal that really has none."], "caution": "The crystal's structure or ground state is in some doubt; see the notes after the results.", "structure": {"cell": {"a": 6.012, "c": 21.69}, "sites": [["Fr", "3a", 0, 0, 0], ["Ra", "3a", 0, 0, 0.2151], ["Ra", "3a", 0, 0, 0.4229], ["Co", "3a", 0, 0, 0.6074], ["Co", "3a", 0, 0, 0.8256], ["F", "9b", 0.1591, 0.8409, 0.544], ["F", "9b", 0.1643, 0.8357, 0.3174], ["F", "9b", 0.1659, 0.8341, 0.7804]], "relaxed_in": "r²SCAN+U (U = 2.3 eV on Co)", "starting_structure": "a guess, made by putting other elements into another crystal's structure, with its cell estimated from like compounds, by learned potentials and a fit to DFT's volumes"}, "values": {"filled_shells": {"Co 3d": {"electrons_per_atom": 7.1, "centre_eV": -2.13, "lower_mark_eV": -5.0, "upper_mark_eV": -0.1}, "F 2p": {"electrons_per_atom": 5.8, "centre_eV": -3.27, "lower_mark_eV": -5.1, "upper_mark_eV": -1.9}}, "shares_within_0.3_eV_of_the_valence_band_top_percent": {"Co 3d": 83, "F 2p": 16, "the rest": 1}, "shares_within_0.3_eV_of_the_conduction_band_bottom_percent": {"Co 3d": 95, "F 2p": 3, "the rest": 1}, "shares_of_the_highest_filled_state_percent": {"Co 3d": 81, "F 2p": 19}, "shares_of_the_lowest_empty_state_percent": {"Co 3d": 95, "F 2p": 2, "the rest": 3}}, "ground_state": {"method": "r²SCAN+U", "program": "our DFT code", "energy_above_hull_meV_per_atom": 7, "magnetic_order": "ferrimagnetic"}, "notes_on_the_results": {"notes": ["The remaining notes are on the crystal's structure and ground state.", "Its opposed Co moments are equal, as in an antiferromagnet, and it counts as ferrimagnetic only because no symmetry relates their sites.", "The electrons with a U may settle in several states, and this is the lowest that a search found in this cell."]}, "run_times": {"this_property": ["Our DFT code, r²SCAN+U single point with density of states, 2 runs (14 atoms, 5×5×5 k-mesh, 11×11×11 k-mesh for the density of states, spin-polarised): 2.3 min each on 16 vCPUs (Intel Xeon).", "Of these, the runs added for the analysis of the shells (methods run: r²SCAN+U) used 37 vCPU-minutes.", "Of these, the runs added for the analysis of the band edges (methods run: r²SCAN+U) used 37 vCPU-minutes.", "A calculation may also rest on runs that weren't added for it."]}}